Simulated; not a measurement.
{"series": "Capture at the (-1/-2) level of Ag on a cation's site, in several hosts", "what_changes": "the host", "about": "These values are gathered from the members' own records, and the series may have further members that aren't given here. A pair of members is compared in the methods that have both. The methods disagree on it if two put it in opposite orders, each by more than any stated margin, and it's otherwise too close to tell if one is within that margin. Signs are counted likewise. A percentage is null where the mean size is within the margin. Agreement between methods doesn't show that they're right.", "quantities": [{"quantity": "the level above the valence band, in eV", "methods_and_checks": ["DFT, in supercells of 120 to 224 sites, with the screened hybrid HSE06, r²SCAN with 1/ε∞ of exact exchange (DD-r²SCAN), the middle-range hybrid HISS and plain r²SCAN. Each has its own band edges and its own curves, along the line between the two charges' minima. A small v is a vacancy. HSE06's levels passed their lab check, missing 55 measured ones, mostly in Si, Ge and GaN, by 0.13 eV on average (10% of the gap), while HISS's and r²SCAN's failed it. HSE06's differences within a host missed by 0.14 eV, nearly their own mean size, its only three in oxides were about 0.4 eV too shallow, and no gate oxide or silicon nitride was checked."], "members": [{"member": "Ag_Ga in In₀.₅Ga₀.₅As, with In and Ga in alternate (001) planes (the real alloy is mostly random)", "note": "It's outside the gap in r²SCAN.", "HISS": 0.55, "r²SCAN": 0.4}, {"member": "Ag_Ga in zinc-blende GaAs", "HSE06": 0.58, "DD-r²SCAN": 0.62}, {"member": "Ag_In in zinc-blende InP", "HISS": 0.76}, {"member": "Ag_Ga in zinc-blende GaP", "DD-r²SCAN": 0.9, "HISS": 0.97, "r²SCAN": 0.69}, {"member": "Ag_Sn in rutile SnO₂", "note": "It's outside the gap in r²SCAN.", "HSE06": 2.77, "DD-r²SCAN": 3.27, "HISS": 3.12}, {"member": "Ag_Ga in crystalline InGaZnO₄, with Ga and Zn ordered in rows", "note": "It's outside the gap in r²SCAN.", "HSE06": 2.69, "DD-r²SCAN": 3.21, "HISS": 3.14, "r²SCAN": 1.96}, {"member": "Ag_Ga in wurtzite GaN", "note": "Its own record has further notes.", "HSE06": 1.86, "DD-r²SCAN": 2.09, "HISS": 2.12, "r²SCAN": 1.51}, {"member": "Ag_Ti in tetragonal SrTiO₃", "note": "Its own record has further notes.", "HSE06": 1.52, "DD-r²SCAN": 1.81, "HISS": 1.83, "r²SCAN": 1.19}, {"member": "Ag_Ti in rutile TiO₂", "note": "Its own record has further notes.", "HSE06": 1.16, "HISS": 1.48}, {"member": "Ag_Ge in rutile GeO₂", "HSE06": 3.05, "DD-r²SCAN": 3.6, "HISS": 3.46, "r²SCAN": 2.43}, {"member": "Ag_Ga in β-Ga₂O₃", "note": "It lies on site 2 of Ga's 2 kinds (6 O at a mean 2.00 Å in the crystal).", "HSE06": 3.41, "DD-r²SCAN": 4.1, "HISS": 4.03, "r²SCAN": 2.69}, {"member": "Ag_Zr in monoclinic ZrO₂", "HSE06": 2.05, "DD-r²SCAN": 2.31, "HISS": 2.4}, {"member": "Ag_Al in wurtzite AlN", "note": "Its own record has further notes.", "HSE06": 2.44, "DD-r²SCAN": 2.92, "HISS": 2.81, "r²SCAN": 2.07}, {"member": "Ag_Hf in Hf₀.₅Zr₀.₅O₂ in hafnia's polar orthorhombic form, with Hf and Zr in alternate (001) planes", "HSE06": 1.77, "DD-r²SCAN": 2.02, "HISS": 2.1}, {"member": "Ag_Hf in monoclinic HfO₂", "HSE06": 2.11, "DD-r²SCAN": 2.4, "HISS": 2.46}, {"member": "Ag_Si in β-Si₃N₄", "HSE06": 1.89, "DD-r²SCAN": 2.39, "HISS": 2.21, "r²SCAN": 1.52}, {"member": "Ag_Si in α-quartz SiO₂", "note": "Its own record has further notes.", "HSE06": 4.57, "DD-r²SCAN": 5.95, "HISS": 5.13, "r²SCAN": 3.83}, {"member": "Ag_Al in α-Al₂O₃", "HSE06": 3.72, "DD-r²SCAN": 4.67, "HISS": 4.27, "r²SCAN": 3.12}]}, {"quantity": "the mean of the two charges' relaxation energies, in eV", "methods_and_checks": ["DFT, in supercells of 120 to 224 sites, with the screened hybrid HSE06, r²SCAN with 1/ε∞ of exact exchange (DD-r²SCAN), the middle-range hybrid HISS and plain r²SCAN. Each has its own band edges and its own curves, along the line between the two charges' minima. A small v is a vacancy. These missed their lab check: 20 in HSE06, mostly in GaN, were too large by 0.17 eV on average (53% of their mean), as an offset and not a factor, though changes within a host were good to 28%."], "members": [{"member": "Ag_Ga in In₀.₅Ga₀.₅As, with In and Ga in alternate (001) planes (the real alloy is mostly random)", "HSE06": 0.09, "DD-r²SCAN": 0.09, "r²SCAN": 0.07}, {"member": "Ag_Ga in zinc-blende GaAs"}, {"member": "Ag_In in zinc-blende InP"}, {"member": "Ag_Ga in zinc-blende GaP"}, {"member": "Ag_Sn in rutile SnO₂", "note": "r²SCAN's rests on an extended curve.", "HISS": 0.98}, {"member": "Ag_Ga in crystalline InGaZnO₄, with Ga and Zn ordered in rows", "HSE06": 1.19, "DD-r²SCAN": 1.24, "HISS": 1.34, "r²SCAN": 0.98}, {"member": "Ag_Ga in wurtzite GaN", "note": "Its own record has further notes.", "HSE06": 0.45, "DD-r²SCAN": 0.46, "HISS": 0.51, "r²SCAN": 0.41}, {"member": "Ag_Ti in tetragonal SrTiO₃", "note": "Its own record has further notes.", "HSE06": 1.02, "DD-r²SCAN": 1.03, "r²SCAN": 0.88}, {"member": "Ag_Ti in rutile TiO₂", "note": "Its own record has further notes.", "HSE06": 1.07, "DD-r²SCAN": 1.01, "HISS": 1.24}, {"member": "Ag_Ge in rutile GeO₂", "DD-r²SCAN": 0.97, "HISS": 1.02, "r²SCAN": 0.8}, {"member": "Ag_Ga in β-Ga₂O₃", "note": "It lies on site 2 of Ga's 2 kinds (6 O at a mean 2.00 Å in the crystal).", "HSE06": 1.29, "HISS": 1.41}, {"member": "Ag_Zr in monoclinic ZrO₂", "HSE06": 1.19, "DD-r²SCAN": 1.22, "HISS": 1.36, "r²SCAN": 1.01}, {"member": "Ag_Al in wurtzite AlN", "note": "Its own record has further notes.", "r²SCAN": 0.6}, {"member": "Ag_Hf in Hf₀.₅Zr₀.₅O₂ in hafnia's polar orthorhombic form, with Hf and Zr in alternate (001) planes", "HSE06": 1.07, "DD-r²SCAN": 1.09, "HISS": 1.24, "r²SCAN": 0.89}, {"member": "Ag_Hf in monoclinic HfO₂", "DD-r²SCAN": 1.25, "r²SCAN": 1.02}, {"member": "Ag_Si in β-Si₃N₄", "HSE06": 0.58, "DD-r²SCAN": 0.61, "r²SCAN": 0.52}, {"member": "Ag_Si in α-quartz SiO₂", "note": "Its own record has further notes.", "HSE06": 1.36, "HISS": 1.58, "r²SCAN": 1.16}, {"member": "Ag_Al in α-Al₂O₃", "HSE06": 1.49, "DD-r²SCAN": 1.59, "HISS": 1.61, "r²SCAN": 1.36}]}, {"quantity": "the classical barrier to capturing an electron, in eV, where the level is in the gap and the curves give one under 2.5", "methods_and_checks": ["DFT, in supercells of 120 to 224 sites, with the screened hybrid HSE06, r²SCAN with 1/ε∞ of exact exchange (DD-r²SCAN), the middle-range hybrid HISS and plain r²SCAN. Each has its own band edges and its own curves, along the line between the two charges' minima. A small v is a vacancy. These missed their lab check: half of 16 in HSE06 were 0.12 to 2.3 eV where the measured activation energy is under 0.09, so a high one doesn't show that the real capture is slow."], "members": [{"member": "Ag_Ga in In₀.₅Ga₀.₅As, with In and Ga in alternate (001) planes (the real alloy is mostly random)", "HSE06": 0.01, "DD-r²SCAN": 0.0}, {"member": "Ag_Ga in zinc-blende GaAs"}, {"member": "Ag_In in zinc-blende InP"}, {"member": "Ag_Ga in zinc-blende GaP", "note": "HSE06's is over 2.5."}, {"member": "Ag_Sn in rutile SnO₂", "DD-r²SCAN": 0.01, "HISS": 0.0}, {"member": "Ag_Ga in crystalline InGaZnO₄, with Ga and Zn ordered in rows", "DD-r²SCAN": 0.03, "HISS": 0.03}, {"member": "Ag_Ga in wurtzite GaN", "note": "Its own record has further notes."}, {"member": "Ag_Ti in tetragonal SrTiO₃", "note": "Its own record has further notes. HSE06's, DD-r²SCAN's, HISS's and r²SCAN's rest on an extended curve.", "r²SCAN": 0.01}, {"member": "Ag_Ti in rutile TiO₂", "note": "Its own record has further notes. DD-r²SCAN's rests on an extended curve.", "HSE06": 0.31, "DD-r²SCAN": 0.37, "HISS": 0.4}, {"member": "Ag_Ge in rutile GeO₂", "note": "DD-r²SCAN's and HISS's rest on an extended curve.", "HSE06": 0.01, "DD-r²SCAN": 0.07, "HISS": 0.07}, {"member": "Ag_Ga in β-Ga₂O₃", "note": "It lies on site 2 of Ga's 2 kinds (6 O at a mean 2.00 Å in the crystal).", "HSE06": 0.05, "DD-r²SCAN": 0.0, "HISS": 0.0}, {"member": "Ag_Zr in monoclinic ZrO₂"}, {"member": "Ag_Al in wurtzite AlN", "note": "Its own record has further notes. HSE06's is over 2.5."}, {"member": "Ag_Hf in Hf₀.₅Zr₀.₅O₂ in hafnia's polar orthorhombic form, with Hf and Zr in alternate (001) planes", "note": "r²SCAN's rests on an extended curve."}, {"member": "Ag_Hf in monoclinic HfO₂", "DD-r²SCAN": 1.96, "HISS": 1.56, "r²SCAN": 0.97}, {"member": "Ag_Si in β-Si₃N₄", "note": "HSE06's is over 2.5."}, {"member": "Ag_Si in α-quartz SiO₂", "note": "Its own record has further notes."}, {"member": "Ag_Al in α-Al₂O₃"}]}, {"quantity": "the classical barrier to capturing a hole, in eV, where the level is in the gap and the curves give one under 2.5", "methods_and_checks": ["DFT, in supercells of 120 to 224 sites, with the screened hybrid HSE06, r²SCAN with 1/ε∞ of exact exchange (DD-r²SCAN), the middle-range hybrid HISS and plain r²SCAN. Each has its own band edges and its own curves, along the line between the two charges' minima. A small v is a vacancy. These missed their lab check: half of 16 in HSE06 were 0.12 to 2.3 eV where the measured activation energy is under 0.09, so a high one doesn't show that the real capture is slow."], "members": [{"member": "Ag_Ga in In₀.₅Ga₀.₅As, with In and Ga in alternate (001) planes (the real alloy is mostly random)", "note": "HSE06's, DD-r²SCAN's and HISS's rest on an extended curve."}, {"member": "Ag_Ga in zinc-blende GaAs", "note": "HSE06's, DD-r²SCAN's, HISS's and r²SCAN's rest on an extended curve."}, {"member": "Ag_In in zinc-blende InP", "note": "HSE06's, DD-r²SCAN's, HISS's and r²SCAN's rest on an extended curve."}, {"member": "Ag_Ga in zinc-blende GaP", "note": "HSE06's, DD-r²SCAN's, HISS's and r²SCAN's rest on an extended curve."}, {"member": "Ag_Sn in rutile SnO₂"}, {"member": "Ag_Ga in crystalline InGaZnO₄, with Ga and Zn ordered in rows", "note": "HSE06's rests on an extended curve."}, {"member": "Ag_Ga in wurtzite GaN", "note": "Its own record has further notes. HSE06's, DD-r²SCAN's, HISS's and r²SCAN's rest on an extended curve."}, {"member": "Ag_Ti in tetragonal SrTiO₃", "note": "Its own record has further notes.", "r²SCAN": 0.04}, {"member": "Ag_Ti in rutile TiO₂", "note": "Its own record has further notes.", "HSE06": 0.01, "DD-r²SCAN": 0.03, "HISS": 0.05, "r²SCAN": 0.0}, {"member": "Ag_Ge in rutile GeO₂"}, {"member": "Ag_Ga in β-Ga₂O₃", "note": "It lies on site 2 of Ga's 2 kinds (6 O at a mean 2.00 Å in the crystal). HSE06's, DD-r²SCAN's and HISS's rest on an extended curve."}, {"member": "Ag_Zr in monoclinic ZrO₂"}, {"member": "Ag_Al in wurtzite AlN", "note": "Its own record has further notes. HSE06's, DD-r²SCAN's, HISS's and r²SCAN's rest on an extended curve."}, {"member": "Ag_Hf in Hf₀.₅Zr₀.₅O₂ in hafnia's polar orthorhombic form, with Hf and Zr in alternate (001) planes"}, {"member": "Ag_Hf in monoclinic HfO₂", "HSE06": 0.27, "DD-r²SCAN": 0.43}, {"member": "Ag_Si in β-Si₃N₄", "note": "HSE06's, DD-r²SCAN's, HISS's and r²SCAN's rest on an extended curve."}, {"member": "Ag_Si in α-quartz SiO₂", "note": "Its own record has further notes. HSE06's is over 2.5."}, {"member": "Ag_Al in α-Al₂O₃", "note": "HSE06's, DD-r²SCAN's, HISS's and r²SCAN's rest on an extended curve."}]}]}